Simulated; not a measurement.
{"formula": "Ca2Au3Ga", "space_group": "Cm", "property": "relaxed structure and formation energy", "method": {"name": "r²SCAN", "program": "our DFT code", "known_error": "On alloys and other crystals with few anions or none in our tests, it missed measured formation enthalpies by 0.05 eV per atom and volumes by 1.5% on average. Its competing phases and elements may have used any of our builds. Put on one zero, their energies agreed within 0.13 meV per atom in nine of ten, but about one magnetic run in fifty ended in another state."}, "notes": ["A learned potential took the relaxation's first steps, and DFT finished it. No distortion of lower symmetry was looked for, except any that an order of spins or orbitals brings, so the crystal may be unstable against one.", "The values with spin–orbit coupling rest on a further run, with no atom moved. All the others leave it out. In our tests on six compounds, our DFT code and VASP differed by 0.01 eV per atom on average in the coupling's effect on the formation energy.", "The hull is built from a list of measured and predicted phases of these elements, in the same method. Most of those were relaxed by a learned potential and then loosely by DFT, which in a few left the potential's cell as it was.", "In our tests the cohesive energies of 22 transition metals missed by 0.4 eV per atom on average, and a compound carries its elements' errors in proportion.", "The states at the Fermi level are averaged over about 0.1 eV.", "A label such as Ca1 counts that element's sites, in the structure's order.", "The formation energy is relative to fcc Ca, fcc Au and α-Ga."], "values": {"formation_energy_eV_per_atom": -0.768, "energy_above_hull_meV_per_atom": 2, "cohesive_energy_eV_per_atom": 3.65, "band_gap_eV": 0.0, "states_at_fermi_level_per_eV_per_atom": 0.52, "unenhanced_sommerfeld_coefficient_mJ_per_K2_per_mol_of_atoms": 1.22, "density_g_per_cm3": 9.41, "volume_Å3_per_atom": 21.78, "magnetic_order": "none", "formation_energy_with_spin_orbit_eV_per_atom": -0.778, "band_gap_with_spin_orbit_eV": 0.0, "states_at_fermi_level_with_spin_orbit_per_eV_per_atom": 0.53, "dimensions_of_bonding": 3, "is_polar": true, "nearest_neighbours_Å": {"Au–Ga": 2.57, "Ca–Au": 3.05}, "neighbours": {"Ca1": "9 Au at 3.12 to 3.59 Å, 3 Ga (2 at 3.18 and 1 at 3.21 Å) and 2 Ca at 3.60 and 3.75 Å", "Ca2": "9 Au at 3.05 to 3.43 Å, 3 Ga (1 at 3.20 and 2 at 3.42 Å) and 2 Ca at 3.60 and 3.75 Å", "Au1": "2 Ga at 2.57 Å, 2 Au at 2.81 and 3.05 Å and 6 Ca at 3.05 to 3.31 Å", "Au2": "1 Ga at 2.57 Å, 3 Au (2 at 2.80 and 1 at 3.05 Å) and 6 Ca at 3.14 to 3.59 Å", "Au3": "1 Ga at 2.69 Å, 3 Au (2 at 2.80 and 1 at 2.81 Å) and 6 Ca at 3.12 to 3.43 Å", "Ga": "4 Au (3 at 2.57 and 1 at 2.69 Å) and 6 Ca at 3.18 to 3.42 Å"}, "lowest_mixture_of_other_formulas": [{"formula": "Ca5Au6Ga4", "space_group": "Cm", "share_of_atoms": 0.625, "formation_energy_eV_per_atom": -0.773, "structure_is_by_analogy": true}, {"formula": "CaAu2", "space_group": "Imma", "share_of_atoms": 0.375, "formation_energy_eV_per_atom": -0.763, "structure_is_from": "the Materials Project"}], "energy_above_that_mixture_meV_per_atom": 2}, "structure": {"cell": {"a": 10.627, "b": 4.567, "c": 7.194, "beta": 131.55}, "sites": [["Ca", "2a", 0, 0, 0], ["Ca", "2a", 0.0962, 0, 0.6052], ["Au", "2a", 0.3694, 0, 0.5753], ["Au", "2a", 0.411, 0, 0.1948], ["Au", "2a", 0.7079, 0, 0.0166], ["Ga", "2a", 0.7224, 0, 0.4043]], "relaxed_in": "r²SCAN", "before_relaxation": {"source": "a guess, made by putting other elements into another crystal's structure, and relaxing or resizing it with learned potentials", "space_group": "Cm", "cell": {"a": 10.681, "b": 4.589, "c": 7.203, "beta": 132.17}, "sites": [["Ca", "2a", 0, 0, 0], ["Ca", "2a", 0.0879, 0, 0.5966], ["Au", "2a", 0.3619, 0, 0.5689], ["Au", "2a", 0.4081, 0, 0.1934], ["Au", "2a", 0.7044, 0, 0.0153], ["Ga", "2a", 0.7183, 0, 0.4024]]}}, "notes_on_the_results": {"notes": ["An estimate puts this formula's other structure higher. It rests on a stored DFT result in VASP's r²SCAN, shifted by a fit to the scale of our DFT code's r²SCAN. Only the shift depends on a structure that a learned potential relaxed. The nearest is in space group Pmm2, and is estimated to lie about 20 meV per atom higher.", "The relaxed crystal is itself among the listed phases, one built by analogy with a form of Ca₂Au₃Zn.", "No lower state came from starting with parallel spins."]}, "run_times": {"relaxation_and_ground_state": ["The learned potential PET-MAD, first guess at the structure, which DFT may not use (6 atoms): 10 s on 4 vCPUs (AMD EPYC).", "Our DFT code, r²SCAN single point, 5 runs (6 atoms): from 13 s (256 k-points, light settings) to 33 s (756 k-points) on 4 vCPUs (AMD EPYC), summing to 1.9 min.", "Our DFT code, r²SCAN relaxation (6 atoms, 288 k-points, 5 steps): 12 s on 16 vCPUs (AMD EPYC).", "Our DFT code, r²SCAN single point with band energies (6 atoms, 360 k-points, bands at 477 k-points): 20 s on 16 vCPUs (AMD EPYC).", "Our DFT code, r²SCAN single point with density of states (6 atoms, 196 k-points, 1,568-point k-mesh for the density of states): 13 s on 16 vCPUs (AMD EPYC).", "Our DFT code, r²SCAN+SOC single point with density of states (6 atoms, 196 k-points, 1,568-point k-mesh for the density of states): 44 s on 16 vCPUs (AMD EPYC).", "Together these used 32 vCPU-minutes."]}}